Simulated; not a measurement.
{"formula": "Si", "space_group": "Fd-3m", "property": "the optical frequencies, with the atoms that move in each", "method": {"name": "lattice dynamics at Γ, starting from the crystal as relaxed in BLYP", "program": "our DFT code", "run_in": "BLYP", "as_run": ["Our DFT code calculated the vibrations at Γ by perturbation theory in BLYP, for the relaxed crystal."], "in_general": "The harmonic frequencies at the zone centre of the primitive cell are calculated in the ground state's own method and magnetic order, for a metal or an insulator. They leave out the longitudinal shift, anharmonicity and the rest of the zone, so they can't show that a crystal is stable. Against 15 or more crystals' measurements, r²SCAN's and HSE06's highest frequency was typically 2 or 3% off, more if soft. Our DFT code gives the force constants, or VASP the forces on displaced atoms, from which our own scripts take them. The scripts impose the crystal's symmetry and the acoustic sum rule, and find the modes."}, "notes": ["Our DFT code calculated the vibrations at Γ by perturbation theory in BLYP, for the relaxed crystal."], "structure": {"origin_choice": 2, "cell": {"a": 5.533}, "sites": [["Si", "8a", 0.125, 0.125, 0.125]], "relaxed_in": "BLYP", "starting_structure": "a measured one from the Crystallography Open Database"}, "values": {"lowest_optical_vibration_at_Γ_in_cm⁻¹": 490, "highest_vibration_at_Γ_without_the_longitudinal_shift_in_cm⁻¹": 490}, "notes_on_the_results": {"notes": ["Optical vibrations at Γ in cm⁻¹: 490 (×3).", "The root mean square of all the frequencies at Γ, with the three acoustic ones as zero, is 346 cm⁻¹."]}, "run_times": {"this_calculation": ["Our DFT code, BLYP DFPT Γ-point phonons with their ground state (2 atoms, 7×7×7 k-mesh): 1 s on 4 vCPUs (Intel Xeon)."]}}